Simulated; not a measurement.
{"formula": "FeCrV2O8", "space_group": "C2/m", "property": "electronic permittivity and Born charges", "method": {"name": "HSE06 perturbation theory, with the ions held, on the structure from r²SCAN+U (U = 2.5 eV on Fe, 1 eV on Cr and 1 eV on V), in its magnetic order and averaged over that order's domains", "program": "dft", "known_error": "In our tests of HSE06 on 15 magnetic insulators, beside four in which it gave no value or didn't finish, the electronic permittivity was typically 6% from the measured one, and no crystal's mean error was much over 10%, except in two compounds of Eu, whose values were 20 and 51% too high."}, "notes": ["The indices and the reflectance, at normal incidence, hold well below the gap and above the vibrations, and the polarisability is by Clausius and Mossotti's relation. A single permittivity is a mean over directions, and the single index and the reflectance follow from the mean electronic permittivity. The principal indices are listed lowest first, and the birefringence is their spread.", "Tensors have x along a and y in the plane of a and b, and a Born tensor is that of the atom at its site's listed position, with a row for each direction of the field. An element's sites are numbered in the structure's order.", "The structure's stability wasn't tested in HSE06.", "The remaining notes are on the crystal's structure and ground state.", "In our tests on oxides, the gap in r²SCAN with a U missed measured ones by 0.5 eV on average, and was about as often too wide as too narrow.", "r²SCAN+U can choose the wrong magnetic order, or give one to a crystal that really has none."], "values": {"electronic_permittivity": 4.77, "refractive_index": 2.18, "principal_refractive_indices": [2.18, 2.182, 2.19], "birefringence": 0.01, "reflectance_below_the_gap": 0.138, "electronic_polarisability_Å3_per_formula_unit": 19.1, "electronic_permittivity_tensor": [[4.77, 0, -0.02], [0, 4.76, 0], [-0.02, 0, 4.77]], "born_charges_e": [{"site": "Fe", "mean": 4.7, "tensor": [[4.14, 0, -0.01], [0, 5.19, 0], [0.42, 0, 4.77]]}, {"site": "Cr", "mean": 4.16, "tensor": [[4.54, 0, 0.3], [0, 4.05, 0], [0.14, 0, 3.9]]}, {"site": "V1", "mean": 4.41, "tensor": [[5.21, 0, -0.6], [0, 3.82, 0], [-0.48, 0, 4.2]]}, {"site": "V2", "mean": 4.53, "tensor": [[4.03, 0, -0.01], [0, 4.77, 0], [-0.2, 0, 4.79]]}, {"site": "O1", "mean": -2.77, "tensor": [[-3.34, 0, 0.91], [0, -2.16, 0], [1.02, 0, -2.8]]}, {"site": "O2", "mean": -2.1, "tensor": [[-0.95, 0, -0.12], [0, -0.89, 0], [-0.05, 0, -4.44]]}, {"site": "O3", "mean": -2.55, "tensor": [[-2.26, 1.25, 1.03], [1.11, -2.14, -0.53], [0.62, -0.46, -3.24]]}, {"site": "O4", "mean": -2.1, "tensor": [[-1.9, -1.61, -0.42], [-1.53, -3.41, -0.75], [-0.49, -0.83, -1.0]]}, {"site": "O5", "mean": -1.82, "tensor": [[-2.66, -1.46, -0.85], [-1.4, -1.84, -0.64], [-0.56, -0.42, -0.97]]}]}, "structure": {"cell": {"a": 9.835, "b": 8.968, "c": 6.816, "beta": 107.23}, "sites": [["Fe", "4g", 0, 0.1866, 0], ["Cr", "4i", 0.2029, 0, 0.3583], ["V", "4h", 0, 0.2523, 0.5], ["V", "4i", 0.2719, 0, 0.8994], ["O", "4i", 0.1415, 0, 0.0428], ["O", "4i", 0.2073, 0, 0.6411], ["O", "8j", 0.0455, 0.1516, 0.3024], ["O", "8j", 0.1364, 0.3429, 0.0251], ["O", "8j", 0.1446, 0.3537, 0.6084]], "relaxed_in": "r²SCAN+U (U = 2.5 eV on Fe, 1 eV on Cr and 1 eV on V)", "starting_structure": "a calculated one from the Open Quantum Materials Database"}, "ground_state": {"method": "r²SCAN+U", "program": "dft", "energy_above_hull_meV_per_atom": 15, "magnetic_order": "antiferromagnetic"}, "run_times": {"this_property": ["HSE06 single point (48 atoms, 12 k-points, spin-polarised): 2.3 min on 16 vCPUs (Intel Xeon).", "HSE06 DFPT permittivity and Born charges with their ground state (48 atoms, 12 k-points, further k-points of its own for the field's response, spin-polarised): 22 min on 32 vCPUs (Intel Xeon).", "Together these used 12 vCPU-hours."]}}